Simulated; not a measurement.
{"formula": "Ag5Au5In", "space_group": "P-1", "property": "Bader charges", "method": {"name": "r²SCAN, with Bader's analysis of the density", "program": "our DFT code", "known_error": "In our tests on over 100 crystals, our DFT code's and VASP's mean charges of an element differed by 0.01 e in the median, and by about 0.3 e at most, in perchlorates, where our DFT code's match a calculation with all the electrons."}, "notes": ["Sites are numbered by element in the order of the structure's list, and are given only where an element's atoms differ by 0.05 e or more.", "A Bader charge is not an oxidation state: in a salt it's usually smaller, and in an alloy it also counts how the atoms share the space.", "Our own script averages the atoms' charges, and gives any maximum of the density on a bond between two like atoms of a non-metal or metalloid to those atoms.", "Electrons between the atoms, as in an electride, count as an atom's unless the density has a maximum there.", "The values leave out spin–orbit coupling."], "structure": {"cell": {"a": 5.356, "b": 5.502, "c": 7.103, "alpha": 99.77, "beta": 97.85, "gamma": 95.8}, "sites": [["Ag", "1a", 0, 0, 0], ["Ag", "2i", 0.0363, 0.7165, 0.6361], ["Ag", "2i", 0.4892, 0.7474, 0.8937], ["Au", "1h", 0.5, 0.5, 0.5], ["Au", "2i", 0.2409, 0.2388, 0.7287], ["Au", "2i", 0.299, 0.9093, 0.3424], ["In", "1c", 0, 0.5, 0]], "relaxed_in": "r²SCAN", "starting_structure": "a calculated one from the Alexandria database"}, "values": {"mean_charges_e": {"Ag": 0.11, "Au": -0.25, "In": 0.66}, "charges_of_unlike_sites_e": {"Ag1": -0.02, "Ag2": 0.16, "Ag3": 0.13, "Au1": -0.2, "Au2": -0.31, "Au3": -0.21}, "mean_basin_volumes_Å3": {"Ag": 17.2, "Au": 19.8, "In": 17.9}}, "ground_state": {"method": "r²SCAN", "program": "our DFT code", "energy_above_hull_meV_per_atom": 82, "magnetic_order": "none"}, "run_times": {"this_property": ["Our DFT code, r²SCAN single point with Bader charges (11 atoms, 480 k-points): 60 s on 16 vCPUs (Intel Xeon)."]}}